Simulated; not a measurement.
{"formula": "CaMnO2Cl", "space_group": "C2/m", "property": "electric field gradients and quadrupole couplings", "method": {"name": "r²SCAN+U (U = 1.7 eV on Mn)", "program": "dft", "known_error": "In our tests on 74 crystals, none a known magnet or with a U, 83 quadrupole couplings lay typically 10% from the measured ones, but small ones can be far off, and in four salts with nearly degenerate d orbitals Fe's Mössbauer splittings were mostly 1.6 to 3 times too large."}, "notes": ["The gradients are for atoms at rest. Vzz is the tensor's principal value of largest size. A coupling is the size of eQVzz/h, for the isotope's tabulated quadrupole moment Q (Stone, IAEA, INDC(NDS)-0833, 2021). A site's number counts its element's sites in the structure's order.", "The gradients are those of the magnetic state, whose order, uneven filling of the orbitals or slight distortion can give a site a gradient or an asymmetry that the structure's symmetry forbids. Where it makes a site's atoms differ, the largest is given. An NQR line leaves out the hyperfine field of that order, which would split it.", "The remaining notes are on the crystal's structure and ground state.", "In our tests on oxides, the gap in r²SCAN with a U missed measured ones by 0.5 eV on average, and was about as often too wide as too narrow.", "r²SCAN+U can choose the wrong magnetic order, or give one to a crystal that really has none."], "caution": "Some of these results are doubtful; see the notes after them.", "values": {"sites": {"Ca": {"Vzz_1e21_V_per_m2": 2.28, "asymmetry": 0.46, "isotope": "43Ca", "quadrupole_coupling_size_MHz": 2.25, "highest_NQR_line_MHz": 0.471}, "Mn": {"Vzz_1e21_V_per_m2": -2.61, "asymmetry": 0.02, "isotope": "55Mn", "quadrupole_coupling_size_MHz": 20.8, "highest_NQR_line_MHz": 6.25}, "O1": {"Vzz_1e21_V_per_m2": -5.27, "asymmetry": 0.83, "isotope": "17O", "quadrupole_coupling_size_MHz": 3.26, "highest_NQR_line_MHz": 0.888}, "O2": {"Vzz_1e21_V_per_m2": -4.42, "asymmetry": 0.89, "isotope": "17O", "quadrupole_coupling_size_MHz": 2.73, "highest_NQR_line_MHz": 0.736}, "Cl": {"Vzz_1e21_V_per_m2": -2.01, "asymmetry": 0.76, "Vzz_axis": "along b", "isotope": "35Cl", "quadrupole_coupling_size_MHz": 3.97, "highest_NQR_line_MHz": 2.17}}}, "structure": {"cell": {"a": 9.826, "b": 3.803, "c": 8.922, "beta": 103.35}, "sites": [["Ca", "4i", 0.1034, 0, 0.2939], ["Mn", "4i", 0.3525, 0, 0.9755], ["O", "4i", 0.1947, 0, 0.0682], ["O", "4i", 0.4746, 0, 0.8424], ["Cl", "4i", 0.1641, 0, 0.6212]], "relaxed_in": "r²SCAN+U (U = 1.7 eV on Mn)", "starting_structure": "a calculated one, made by putting other elements into a structure from the Materials Project or the Crystallography Open Database and relaxing it with the learned potential PET-OMat"}, "ground_state": {"method": "r²SCAN+U", "program": "dft", "energy_above_hull_meV_per_atom": 13, "magnetic_order": "antiferromagnetic"}, "notes_on_the_results": {"notes": ["By Löwdin's projections, Cl's p orbital along the axis of Vzz holds 1.88 electrons, and the two across it 1.84 each on average. These counts move charge from anions to cations, so they compare only between sites with like neighbours, and to about 0.03 electron. In our tests an imbalance of under 0.2 electron followed the gradient poorly.", "Where the asymmetry is near 1, Vzz's sign and axis say little.", "The remaining notes are on the crystal's structure and ground state.", "The electrons with a U may settle in several states, and this is the lowest that a search found in this cell."]}, "run_times": {"this_property": ["r²SCAN+U single point with electric field gradients (10 atoms, 240 k-points, spin-polarised): 27 s on 16 vCPUs (Intel Xeon).", "r²SCAN+U single point (10 atoms, 240 k-points, spin-polarised): 37 s on 16 vCPUs (Intel Xeon).", "Together these used 17 vCPU-minutes."]}}